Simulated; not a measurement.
{"formula": "Pb4Te2SeS", "space_group": "P2/m", "property": "relaxed structure and formation energy", "method": {"name": "r²SCAN+rVV10", "program": "dft"}, "notes": ["A learned potential took the relaxation's first steps, and DFT finished it. No distortion of lower symmetry was looked for, except any that an order of spins or orbitals brings, so the crystal may be unstable against one.", "The values with spin–orbit coupling rest on a further run, with no atom moved. All the others leave it out. In our tests on four compounds of Pb, formation energies lay 0.12 eV per atom below measured enthalpies on average without the coupling, and 0.03 below with it.", "The hull is built from a list of measured and predicted phases of these elements, in the same method. Most of those were relaxed by a learned potential and then loosely by DFT, which in a few left the potential's cell as it was.", "Without spin–orbit coupling, which lowers free atoms of Tl, Pb, Bi and Po, the cohesive energy is too high.", "A label such as Pb1 counts that element's sites, in the structure's order.", "Our list of phases has no other structure of this formula, so none was compared.", "Its two gaps alone don't show whether spin–orbit coupling has inverted the bands.", "Without spin–orbit coupling, the gap in r²SCAN+rVV10 of a compound of Pb, Bi or Po can be far wider than the real one, as it is in PbTe and Bi₂Te₃.", "With spin–orbit coupling a gap in r²SCAN+rVV10 is usually too narrow, unless the bands are inverted, so it needn't be nearer the real one than the gap without."], "structure": {"cell": {"a": 7.675, "b": 4.432, "c": 7.66, "beta": 109.51}, "sites": [["Pb", "2m", 0.2481, 0, 0.73], ["Pb", "2n", 0.2618, 0.5, 0.2723], ["Te", "1a", 0, 0, 0], ["Te", "1e", 0.5, 0.5, 0], ["Se", "1f", 0, 0.5, 0.5], ["S", "1g", 0.5, 0, 0.5]], "relaxed_in": "r²SCAN+rVV10", "before_relaxation": {"source": "a calculated one from the Alexandria database", "space_group": "P2/m", "cell": {"a": 7.749, "b": 4.473, "c": 7.755, "beta": 109.44}, "sites": [["Pb", "2m", 0.2485, 0, 0.7303], ["Pb", "2n", 0.2617, 0.5, 0.2721], ["Te", "1a", 0, 0, 0], ["Te", "1e", 0.5, 0.5, 0], ["Se", "1f", 0, 0.5, 0.5], ["S", "1g", 0.5, 0, 0.5]]}}, "values": {"formation_energy_eV_per_atom": -0.563, "energy_above_hull_meV_per_atom": 17, "cohesive_energy_eV_per_atom": 3.46, "band_gap_eV": 0.76, "gap_is_direct": true, "least_direct_gap_eV": 0.76, "density_g_per_cm3": 8.08, "volume_Å3_per_atom": 30.7, "magnetic_order": "none", "formation_energy_with_spin_orbit_eV_per_atom": -0.46, "band_gap_with_spin_orbit_eV": 0.07, "least_direct_gap_with_spin_orbit_eV": 0.07, "dimensions_of_bonding": 3, "is_polar": false, "nearest_neighbours_Å": {"Pb–S": 3.02, "Pb–Se": 3.07, "Pb–Te": 3.2}, "neighbours": {"Pb1": "1 S at 3.02 Å, 2 Se at 3.07 Å and 3 Te (2 at 3.20 and 1 at 3.25 Å) [PbSSe₂Te₃ octahedron, angles 87 to 93°]", "Pb2": "2 S at 3.03 Å, 1 Se at 3.07 Å and 3 Te (1 at 3.20 and 2 at 3.24 Å) [PbS₂SeTe₃ octahedron, angles 86 to 94°]", "Te1": "6 Pb (4 at 3.24 and 2 at 3.25 Å)", "Te2": "6 Pb at 3.20 Å", "Se": "6 Pb at 3.07 Å", "S": "6 Pb (2 at 3.02 and 4 at 3.03 Å)"}, "lowest_mixture_of_other_formulas": [{"formula": "PbTe", "space_group": "Fm-3m", "share_of_atoms": 0.5, "formation_energy_eV_per_atom": -0.489, "structure_is_from": "the Materials Project"}, {"formula": "PbS", "space_group": "Fm-3m", "share_of_atoms": 0.25, "formation_energy_eV_per_atom": -0.671, "structure_is_from": "the Materials Project"}, {"formula": "PbSe", "space_group": "Fm-3m", "share_of_atoms": 0.25, "formation_energy_eV_per_atom": -0.669, "structure_is_from": "the Materials Project"}], "energy_above_that_mixture_meV_per_atom": 17}, "notes_on_the_results": {"notes": ["Through its 3 Te, 2 Se and 1 S, Pb1 shares edges with 12 Pb, and corners with 6 Pb (Pb–S/Se/Te–Pb 180°). Through its 3 Te, 1 Se and 2 S, Pb2 shares edges with 12 Pb, and corners with 6 Pb (Pb–S/Se/Te–Pb 180°).", "The formation energy is relative to fcc Pb, trigonal Te, trigonal Se and orthorhombic S₈.", "No moments survive from a start with parallel spins.", "The band gap is direct, at the zone-boundary point k = (0.5, 0.5, −0.5). Here k is in the reciprocal axes of the conventional cell."], "on_the_method": {"known_error": "On compounds with a large volume per atom in our tests, it missed measured formation enthalpies by 0.06 eV per atom and volumes by 1.7% on average. Its competing phases and elements may have used any of our builds. Put on one zero, their energies agreed within 0.13 meV per atom in nine of ten, but about one magnetic run in fifty ended in another state."}}, "run_times": {"relaxation_and_ground_state": ["The learned potential PET-MAD, first guess at the structure, which DFT may not use (8 atoms): 13 s on 4 vCPUs (Intel Xeon).", "r²SCAN+rVV10 single point, 2 runs (8 atoms): 20 s (36 k-points, spin-polarised) and 27 s (54 k-points) on 4 vCPUs (Intel Xeon).", "r²SCAN+rVV10 relaxation, 2 runs (8 atoms): 10 s (80 k-points, 5 steps) and 10 s (144 k-points, 4 steps) on 16 vCPUs (Intel Xeon).", "r²SCAN+rVV10 single point with band energies (8 atoms, 96 k-points, bands at 134 k-points): 16 s on 16 vCPUs (Intel Xeon).", "r²SCAN+rVV10 single point with band energies (8 atoms, 96 k-points, bands at 10 k-points): 16 s on 4 vCPUs (Intel Xeon).", "r²SCAN+rVV10+SOC single point with band energies, 2 runs (8 atoms, 54 k-points): 16 s (with a search for the band edges over many further k-points) and 17 s (bands at 12 k-points) on 16 vCPUs (Intel Xeon).", "Together these used 23 vCPU-minutes."]}}